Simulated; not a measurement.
{"formula": "Ti5Ta2Nb2", "space_group": "P-1", "property": "relaxed structure and formation energy", "method": {"name": "r²SCAN", "program": "dft", "known_error": "On alloys and other crystals with few anions or none in our tests, it missed measured formation enthalpies by 0.05 eV per atom and volumes by 1.5% on average. Its competing phases and elements may have used any of our builds. Put on one zero, their energies agreed within 0.13 meV per atom in nine of ten, but about one magnetic run in fifty ended in another state."}, "notes": ["A learned potential took the relaxation's first steps, and DFT finished it. No distortion of lower symmetry was looked for, except any that an order of spins or orbitals brings, so the crystal may be unstable against one.", "The values with spin–orbit coupling rest on a further run, with no atom moved and the spins started along c. All the others leave it out.", "The hull is built from a list of measured and predicted phases of these elements, in the same method. Most of those were relaxed by a learned potential and then loosely by DFT, which in a few left the potential's cell as it was.", "In our tests the cohesive energies of 22 transition metals missed by 0.4 eV per atom on average, and a compound carries its elements' errors in proportion.", "The states at the Fermi level are averaged over about 0.1 eV.", "A label such as Ti1 counts that element's sites, in the structure's order.", "The formation energy is relative to ω-Ti (lower in r²SCAN than its usual form), bcc Ta and bcc Nb.", "Our list of phases has no other structure of this formula, so none was compared."], "caution": "Some of these results are doubtful; see the notes after them.", "structure": {"cell": {"a": 2.827, "b": 7.18, "c": 8.069, "alpha": 100.52, "beta": 90.62, "gamma": 100.13}, "sites": [["Ti", "1a", 0, 0, 0], ["Ti", "2i", 0.1538, 0.3276, 0.5494], ["Ti", "2i", 0.5723, 0.3344, 0.2183], ["Ta", "2i", 0.2474, 0.6659, 0.1194], ["Nb", "2i", 0.3461, -0.0012, 0.6658]], "relaxed_in": "r²SCAN", "before_relaxation": {"source": "a calculated one from the Alexandria database", "space_group": "P-1", "cell": {"a": 2.839, "b": 7.155, "c": 8.029, "alpha": 101.91, "beta": 91.09, "gamma": 96.08}, "sites": [["Ti", "1a", 0, 0, 0], ["Ti", "2i", 0.0446, 0.3266, 0.5555], ["Ti", "2i", 0.4572, 0.3401, 0.2335], ["Ta", "2i", 0.2583, 0.6664, 0.1074], ["Nb", "2i", 0.3528, 0.0012, 0.6699]]}}, "values": {"formation_energy_eV_per_atom": 0.058, "energy_above_hull_meV_per_atom": 61, "cohesive_energy_eV_per_atom": 5.74, "band_gap_eV": 0.0, "states_at_fermi_level_per_eV_per_atom": 1.27, "unenhanced_sommerfeld_coefficient_mJ_per_K2_per_mol_of_atoms": 2.98, "density_g_per_cm3": 8.25, "volume_Å3_per_atom": 17.6, "magnetic_order": "antiferromagnetic", "kind_of_order_is_decided_in_this_method": true, "net_moment_μB_per_formula_unit": 0.0, "formation_energy_with_spin_orbit_eV_per_atom": 0.055, "band_gap_with_spin_orbit_eV": 0.0, "states_at_fermi_level_with_spin_orbit_per_eV_per_atom": 1.25, "dimensions_of_bonding": 3, "is_polar": false, "nearest_neighbours_Å": {"Ta–Nb": 2.75, "Ti–Ti": 2.77}, "neighbours": {"Ti1": "6 Ti (2 at 2.83, 2 at 2.92 and 2 at 3.14 Å), 4 Nb (2 at 2.88 and 2 at 3.25 Å) and 4 Ta (2 at 2.93 and 2 at 3.21 Å)", "Ti2": "7 Ti at 2.77 to 3.13 Å, 4 Nb (2 at 2.79 to 2.83 and 2 at 3.20 to 3.26 Å) and 2 Ta at 2.91 and 3.14 Å", "Ti3": "7 Ti at 2.77 to 3.14 Å, 2 Nb at 2.77 and 3.47 Å and 4 Ta (3 at 2.78 to 3.01 and 1 at 3.56 Å)", "Ta": "2 Nb at 2.75 and 3.40 Å, 8 Ti at 2.78 to 3.56 Å and 4 Ta (2 at 2.83, 1 at 2.91 and 1 at 3.32 Å)", "Nb": "2 Ta at 2.75 and 3.40 Å, 8 Ti at 2.77 to 3.47 Å and 4 Nb (1 at 2.82, 2 at 2.83 and 1 at 3.30 Å)"}, "lowest_mixture_of_other_formulas": [{"formula": "Ti", "share_of_atoms": 0.556}, {"formula": "Ta2Nb3", "space_group": "C2/m", "share_of_atoms": 0.37, "formation_energy_eV_per_atom": -0.005, "structure_is_by_analogy": true}, {"formula": "Ta", "space_group": "P-42_1m", "share_of_atoms": 0.074, "formation_energy_eV_per_atom": -0.01, "lies_below_the_elements_reference": true, "structure_is_from": "the Materials Project"}], "energy_above_that_mixture_meV_per_atom": 61}, "notes_on_the_results": {"notes": ["DFT often gives a metal weak moments that the real one lacks, so this one's may not be real."]}, "run_times": {"relaxation_and_ground_state": ["The learned potential PET-MAD, first guess at the structure, which DFT may not use (9 atoms): 14 s on 4 vCPUs (AMD EPYC).", "r²SCAN single point (9 atoms, 72 k-points, spin-polarised): 48 s on 4 vCPUs (AMD EPYC).", "r²SCAN single point, 10 runs (18 atoms, spin-polarised, light settings): from 68 s (120 k-points) to 1.7 min (128 k-points) on 16 vCPUs (AMD EPYC), summing to 14 min.", "r²SCAN relaxation, 5 runs: from 28 s (9 atoms, 280 k-points, 7 steps) to 2.1 min (9 atoms, 256 k-points, spin-polarised, 16 steps) on 16 vCPUs (AMD EPYC), summing to 6.0 min.", "r²SCAN single point (9 atoms, 216 k-points, light settings): 17 s on 4 vCPUs (AMD EPYC).", "r²SCAN single point, 37 runs: from 11 s (9 atoms, 216 k-points, spin-polarised, light settings) to 61 s (18 atoms, 312 k-points, spin-polarised) on 16 vCPUs (AMD EPYC), summing to 18 min.", "r²SCAN single point with band energies (18 atoms, 312 k-points, bands at 368 k-points, spin-polarised): 95 s on 16 vCPUs (AMD EPYC).", "r²SCAN single point with density of states (18 atoms, 72 k-points, 576-point k-mesh for the density of states, spin-polarised): 43 s on 16 vCPUs (AMD EPYC).", "r²SCAN+SOC single point with density of states (18 atoms, 72 k-points, 576-point k-mesh for the density of states): 3.7 min on 16 vCPUs (AMD EPYC).", "Together these used 12 vCPU-hours."]}}